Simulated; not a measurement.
{"series": "A molecule breaks one of a surface atom's bonds (the proton's relay: H₂O; the surface: Si(100)-(2×1), with one H on each dimer atom; the site: 1; the bond: to H; the atom's end groups: H; the atom's bonds to the solid: 3)", "what_changes": "the etchant", "about": "These values are gathered from the members' own records, and the series may have further members that aren't given here. A pair of members is compared in the methods that have both. The methods disagree on it if two put it in opposite orders, each by more than any stated margin, and it's otherwise too close to tell if one is within that margin. Signs are counted likewise. A percentage is null where the mean size is within the margin. Agreement between methods doesn't show that they're right.", "quantities": [{"quantity": "the barrier from the lowest earlier minimum on the surface to the saddle, in eV", "methods_and_checks": ["Plane-wave PAW DFT on slabs in the DFT code, with no zero-point terms. A learned potential proposed the structures, r²SCAN+rVV10 converged them, and any other method is a single point on those. Where 17 saddles from the same search were set against experiments, mostly for small molecules on silicon and metals, r²SCAN+rVV10's energy from the gas was off by 0.38 eV on average (70% of their mean size), and too low in 16. Against seven measured activation energies of eliminations from silanes, halodisilanes and germanes in the gas, r²SCAN+rVV10 with zero-point terms was off by 0.18 eV on average (8%), and missed our mark on the changes between like reactions (0.28 eV off, or about 100% of their mean size). On those molecules ωB97M-V (7%) and CCSD(T) (5%) met our marks. The highest step of one atom's removal didn't predict the measured activation energies of eight whole etches of Si and SiO₂, and missed our mark. Three of those, all by halogens or their atoms, had a stage for which no path to a stable product was found, and the other five were off by 0.8 eV on average (about 80%). RPBE has no dispersion term, so can put a state that dispersion binds, as it does a large adsorbed molecule, far too high. The methods' agreement is therefore also counted without it. A value “on a cluster” is a hybrid's on the slab, corrected to the named method on a cluster that is cut from it, and so isn't independent of that hybrid's."], "members": [{"member": "HF", "note": "Its own record lists a doubt.", "r²SCAN+rVV10": 1.09, "CCSD(T) on a cluster": 1.48, "HSE06-D3(BJ)": 1.21, "rev-vdW-DF2": 1.03, "RPBE": 1.04, "ωB97M-V": 1.37}, {"member": "H₂O", "note": "Its own record lists a doubt.", "r²SCAN+rVV10": 1.2, "CCSD(T) on a cluster": 1.66, "HSE06-D3(BJ)": 1.29, "rev-vdW-DF2": 1.15, "RPBE": 1.26, "ωB97M-V": 1.57}], "agreement": {"margin": 0.03, "all methods but CCSD(T) on a cluster and RPBE": {"on_each_member's_sign": {"agree": 2, "disagree": 0}, "on_each_pair's_order": {"agree": 1, "disagree": 0}}, "all methods": {"on_each_member's_sign": {"agree": 2, "disagree": 0}, "on_each_pair's_order": {"agree": 1, "disagree": 0}}, "HSE06-D3(BJ) against r²SCAN+rVV10": {"on_each_member's_sign": {"agree": 2, "disagree": 0}, "on_each_pair's_order": {"agree": 1, "disagree": 0}, "mean_difference": 0.105, "mean_absolute_difference_as_percent_of_the_mean_size": 9.2, "mean_absolute_difference_in_changes_between_members_as_percent_of_their_mean_size": 27.3}, "rev-vdW-DF2 against r²SCAN+rVV10": {"on_each_member's_sign": {"agree": 2, "disagree": 0}, "on_each_pair's_order": {"agree": 1, "disagree": 0}, "mean_difference": -0.055, "mean_absolute_difference_as_percent_of_the_mean_size": 4.8, "mean_absolute_difference_in_changes_between_members_as_percent_of_their_mean_size": 9.1}, "ωB97M-V against r²SCAN+rVV10": {"on_each_member's_sign": {"agree": 2, "disagree": 0}, "on_each_pair's_order": {"agree": 1, "disagree": 0}, "mean_difference": 0.325, "mean_absolute_difference_as_percent_of_the_mean_size": 28.4, "mean_absolute_difference_in_changes_between_members_as_percent_of_their_mean_size": 81.8}, "CCSD(T) on a cluster against r²SCAN+rVV10": {"on_each_member's_sign": {"agree": 2, "disagree": 0}, "on_each_pair's_order": {"agree": 1, "disagree": 0}, "mean_difference": 0.425, "mean_absolute_difference_as_percent_of_the_mean_size": 37.1, "mean_absolute_difference_in_changes_between_members_as_percent_of_their_mean_size": 63.6}, "RPBE against r²SCAN+rVV10": {"on_each_member's_sign": {"agree": 2, "disagree": 0}, "on_each_pair's_order": {"agree": 1, "disagree": 0}, "mean_difference": 0.005, "mean_absolute_difference_as_percent_of_the_mean_size": 4.8, "mean_absolute_difference_in_changes_between_members_as_percent_of_their_mean_size": 100.0}}}, {"quantity": "the largest rise on the whole way from the reactants to the products, any desorption included, in eV", "methods_and_checks": ["Plane-wave PAW DFT on slabs in the DFT code, with no zero-point terms. A learned potential proposed the structures, r²SCAN+rVV10 converged them, and any other method is a single point on those. Where 17 saddles from the same search were set against experiments, mostly for small molecules on silicon and metals, r²SCAN+rVV10's energy from the gas was off by 0.38 eV on average (70% of their mean size), and too low in 16. Against seven measured activation energies of eliminations from silanes, halodisilanes and germanes in the gas, r²SCAN+rVV10 with zero-point terms was off by 0.18 eV on average (8%), and missed our mark on the changes between like reactions (0.28 eV off, or about 100% of their mean size). On those molecules ωB97M-V (7%) and CCSD(T) (5%) met our marks. The highest step of one atom's removal didn't predict the measured activation energies of eight whole etches of Si and SiO₂, and missed our mark. Three of those, all by halogens or their atoms, had a stage for which no path to a stable product was found, and the other five were off by 0.8 eV on average (about 80%). RPBE has no dispersion term, so can put a state that dispersion binds, as it does a large adsorbed molecule, far too high. The methods' agreement is therefore also counted without it. A value “on a cluster” is a hybrid's on the slab, corrected to the named method on a cluster that is cut from it, and so isn't independent of that hybrid's."], "members": [{"member": "HF", "note": "Its own record lists a doubt.", "r²SCAN+rVV10": 1.09, "CCSD(T) on a cluster": 1.48, "HSE06-D3(BJ)": 1.21, "rev-vdW-DF2": 1.03, "RPBE": 1.1, "ωB97M-V": 1.37}, {"member": "H₂O", "note": "Its own record lists a doubt.", "r²SCAN+rVV10": 1.2, "CCSD(T) on a cluster": 1.66, "HSE06-D3(BJ)": 1.29, "rev-vdW-DF2": 1.15, "RPBE": 1.39, "ωB97M-V": 1.57}], "agreement": {"margin": 0.03, "all methods but CCSD(T) on a cluster and RPBE": {"on_each_member's_sign": {"agree": 2, "disagree": 0}, "on_each_pair's_order": {"agree": 1, "disagree": 0}}, "all methods": {"on_each_member's_sign": {"agree": 2, "disagree": 0}, "on_each_pair's_order": {"agree": 1, "disagree": 0}}, "HSE06-D3(BJ) against r²SCAN+rVV10": {"on_each_member's_sign": {"agree": 2, "disagree": 0}, "on_each_pair's_order": {"agree": 1, "disagree": 0}, "mean_difference": 0.105, "mean_absolute_difference_as_percent_of_the_mean_size": 9.2, "mean_absolute_difference_in_changes_between_members_as_percent_of_their_mean_size": 27.3}, "rev-vdW-DF2 against r²SCAN+rVV10": {"on_each_member's_sign": {"agree": 2, "disagree": 0}, "on_each_pair's_order": {"agree": 1, "disagree": 0}, "mean_difference": -0.055, "mean_absolute_difference_as_percent_of_the_mean_size": 4.8, "mean_absolute_difference_in_changes_between_members_as_percent_of_their_mean_size": 9.1}, "ωB97M-V against r²SCAN+rVV10": {"on_each_member's_sign": {"agree": 2, "disagree": 0}, "on_each_pair's_order": {"agree": 1, "disagree": 0}, "mean_difference": 0.325, "mean_absolute_difference_as_percent_of_the_mean_size": 28.4, "mean_absolute_difference_in_changes_between_members_as_percent_of_their_mean_size": 81.8}, "CCSD(T) on a cluster against r²SCAN+rVV10": {"on_each_member's_sign": {"agree": 2, "disagree": 0}, "on_each_pair's_order": {"agree": 1, "disagree": 0}, "mean_difference": 0.425, "mean_absolute_difference_as_percent_of_the_mean_size": 37.1, "mean_absolute_difference_in_changes_between_members_as_percent_of_their_mean_size": 63.6}, "RPBE against r²SCAN+rVV10": {"on_each_member's_sign": {"agree": 2, "disagree": 0}, "on_each_pair's_order": {"agree": 1, "disagree": 0}, "mean_difference": 0.1, "mean_absolute_difference_as_percent_of_the_mean_size": 8.7, "mean_absolute_difference_in_changes_between_members_as_percent_of_their_mean_size": 163.6}}}, {"quantity": "the saddle's energy from the gas, in eV", "methods_and_checks": ["Plane-wave PAW DFT on slabs in the DFT code, with no zero-point terms. A learned potential proposed the structures, r²SCAN+rVV10 converged them, and any other method is a single point on those. Where 17 saddles from the same search were set against experiments, mostly for small molecules on silicon and metals, r²SCAN+rVV10's energy from the gas was off by 0.38 eV on average (70% of their mean size), and too low in 16. Against seven measured activation energies of eliminations from silanes, halodisilanes and germanes in the gas, r²SCAN+rVV10 with zero-point terms was off by 0.18 eV on average (8%), and missed our mark on the changes between like reactions (0.28 eV off, or about 100% of their mean size). On those molecules ωB97M-V (7%) and CCSD(T) (5%) met our marks. The highest step of one atom's removal didn't predict the measured activation energies of eight whole etches of Si and SiO₂, and missed our mark. Three of those, all by halogens or their atoms, had a stage for which no path to a stable product was found, and the other five were off by 0.8 eV on average (about 80%). RPBE has no dispersion term, so can put a state that dispersion binds, as it does a large adsorbed molecule, far too high. The methods' agreement is therefore also counted without it. A value “on a cluster” is a hybrid's on the slab, corrected to the named method on a cluster that is cut from it, and so isn't independent of that hybrid's."], "members": [{"member": "HF", "note": "Its own record lists a doubt.", "r²SCAN+rVV10": 0.32, "CCSD(T) on a cluster": 0.83, "HSE06-D3(BJ)": 0.55, "rev-vdW-DF2": 0.37, "RPBE": 1.1, "ωB97M-V": 0.65}, {"member": "H₂O", "note": "Its own record lists a doubt.", "r²SCAN+rVV10": 0.54, "CCSD(T) on a cluster": 1.01, "HSE06-D3(BJ)": 0.7, "rev-vdW-DF2": 0.59, "RPBE": 1.39, "ωB97M-V": 0.89}], "agreement": {"margin": 0.03, "all methods but CCSD(T) on a cluster and RPBE": {"on_each_member's_sign": {"agree": 2, "disagree": 0}, "on_each_pair's_order": {"agree": 1, "disagree": 0}}, "all methods": {"on_each_member's_sign": {"agree": 2, "disagree": 0}, "on_each_pair's_order": {"agree": 1, "disagree": 0}}, "HSE06-D3(BJ) against r²SCAN+rVV10": {"on_each_member's_sign": {"agree": 2, "disagree": 0}, "on_each_pair's_order": {"agree": 1, "disagree": 0}, "mean_difference": 0.195, "mean_absolute_difference_as_percent_of_the_mean_size": 45.3, "mean_absolute_difference_in_changes_between_members_as_percent_of_their_mean_size": 31.8}, "rev-vdW-DF2 against r²SCAN+rVV10": {"on_each_member's_sign": {"agree": 2, "disagree": 0}, "on_each_pair's_order": {"agree": 1, "disagree": 0}, "mean_difference": 0.05, "mean_absolute_difference_as_percent_of_the_mean_size": 11.6, "mean_absolute_difference_in_changes_between_members_as_percent_of_their_mean_size": 0.0}, "ωB97M-V against r²SCAN+rVV10": {"on_each_member's_sign": {"agree": 2, "disagree": 0}, "on_each_pair's_order": {"agree": 1, "disagree": 0}, "mean_difference": 0.34, "mean_absolute_difference_as_percent_of_the_mean_size": 79.1, "mean_absolute_difference_in_changes_between_members_as_percent_of_their_mean_size": 9.1}, "CCSD(T) on a cluster against r²SCAN+rVV10": {"on_each_member's_sign": {"agree": 2, "disagree": 0}, "on_each_pair's_order": {"agree": 1, "disagree": 0}, "mean_difference": 0.49, "mean_absolute_difference_as_percent_of_the_mean_size": 114.0, "mean_absolute_difference_in_changes_between_members_as_percent_of_their_mean_size": 18.2}, "RPBE against r²SCAN+rVV10": {"on_each_member's_sign": {"agree": 2, "disagree": 0}, "on_each_pair's_order": {"agree": 1, "disagree": 0}, "mean_difference": 0.815, "mean_absolute_difference_as_percent_of_the_mean_size": 189.5, "mean_absolute_difference_in_changes_between_members_as_percent_of_their_mean_size": 31.8}}}, {"quantity": "the adsorption energy, in eV", "methods_and_checks": ["Plane-wave PAW DFT on slabs in the DFT code, with no zero-point terms. A learned potential proposed the structures, r²SCAN+rVV10 converged them, and any other method is a single point on those. Where 17 saddles from the same search were set against experiments, mostly for small molecules on silicon and metals, r²SCAN+rVV10's energy from the gas was off by 0.38 eV on average (70% of their mean size), and too low in 16. Against seven measured activation energies of eliminations from silanes, halodisilanes and germanes in the gas, r²SCAN+rVV10 with zero-point terms was off by 0.18 eV on average (8%), and missed our mark on the changes between like reactions (0.28 eV off, or about 100% of their mean size). On those molecules ωB97M-V (7%) and CCSD(T) (5%) met our marks. The highest step of one atom's removal didn't predict the measured activation energies of eight whole etches of Si and SiO₂, and missed our mark. Three of those, all by halogens or their atoms, had a stage for which no path to a stable product was found, and the other five were off by 0.8 eV on average (about 80%). RPBE has no dispersion term, so can put a state that dispersion binds, as it does a large adsorbed molecule, far too high. The methods' agreement is therefore also counted without it. A value “on a cluster” is a hybrid's on the slab, corrected to the named method on a cluster that is cut from it, and so isn't independent of that hybrid's."], "members": [{"member": "HF", "note": "Its own record lists a doubt.", "r²SCAN+rVV10": -0.77, "CCSD(T) on a cluster": -0.65, "HSE06-D3(BJ)": -0.66, "rev-vdW-DF2": -0.66, "RPBE": 0.06, "ωB97M-V": -0.72}, {"member": "H₂O", "note": "Its own record lists a doubt.", "r²SCAN+rVV10": -0.66, "CCSD(T) on a cluster": -0.65, "HSE06-D3(BJ)": -0.59, "rev-vdW-DF2": -0.56, "RPBE": 0.13, "ωB97M-V": -0.68}], "agreement": {"margin": 0.03, "all methods but CCSD(T) on a cluster and RPBE": {"on_each_member's_sign": {"agree": 2, "disagree": 0}, "on_each_pair's_order": {"agree": 1, "disagree": 0}}, "all methods": {"on_each_member's_sign": {"agree": 0, "disagree": 2}, "on_each_pair's_order": {"agree": 0, "disagree": 0, "too_close_to_tell": 1}}, "HSE06-D3(BJ) against r²SCAN+rVV10": {"on_each_member's_sign": {"agree": 2, "disagree": 0}, "on_each_pair's_order": {"agree": 1, "disagree": 0}, "mean_difference": 0.09, "mean_absolute_difference_as_percent_of_the_mean_size": 12.6, "mean_absolute_difference_in_changes_between_members_as_percent_of_their_mean_size": 36.4}, "rev-vdW-DF2 against r²SCAN+rVV10": {"on_each_member's_sign": {"agree": 2, "disagree": 0}, "on_each_pair's_order": {"agree": 1, "disagree": 0}, "mean_difference": 0.105, "mean_absolute_difference_as_percent_of_the_mean_size": 14.7, "mean_absolute_difference_in_changes_between_members_as_percent_of_their_mean_size": 9.1}, "ωB97M-V against r²SCAN+rVV10": {"on_each_member's_sign": {"agree": 2, "disagree": 0}, "on_each_pair's_order": {"agree": 1, "disagree": 0}, "mean_difference": 0.015, "mean_absolute_difference_as_percent_of_the_mean_size": 4.9, "mean_absolute_difference_in_changes_between_members_as_percent_of_their_mean_size": 63.6}, "CCSD(T) on a cluster against r²SCAN+rVV10": {"on_each_member's_sign": {"agree": 2, "disagree": 0}, "on_each_pair's_order": {"agree": 0, "disagree": 0, "too_close_to_tell": 1}, "mean_difference": 0.065, "mean_absolute_difference_as_percent_of_the_mean_size": 9.1, "mean_absolute_difference_in_changes_between_members_as_percent_of_their_mean_size": 100.0}, "RPBE against r²SCAN+rVV10": {"on_each_member's_sign": {"agree": 0, "disagree": 2}, "on_each_pair's_order": {"agree": 1, "disagree": 0}, "mean_difference": 0.81, "mean_absolute_difference_as_percent_of_the_mean_size": 113.3, "mean_absolute_difference_in_changes_between_members_as_percent_of_their_mean_size": 36.4}}}, {"quantity": "the reaction energy, in eV", "methods_and_checks": ["Plane-wave PAW DFT on slabs in the DFT code, with no zero-point terms. A learned potential proposed the structures, r²SCAN+rVV10 converged them, and any other method is a single point on those. Where 17 saddles from the same search were set against experiments, mostly for small molecules on silicon and metals, r²SCAN+rVV10's energy from the gas was off by 0.38 eV on average (70% of their mean size), and too low in 16. Against seven measured activation energies of eliminations from silanes, halodisilanes and germanes in the gas, r²SCAN+rVV10 with zero-point terms was off by 0.18 eV on average (8%), and missed our mark on the changes between like reactions (0.28 eV off, or about 100% of their mean size). On those molecules ωB97M-V (7%) and CCSD(T) (5%) met our marks. The highest step of one atom's removal didn't predict the measured activation energies of eight whole etches of Si and SiO₂, and missed our mark. Three of those, all by halogens or their atoms, had a stage for which no path to a stable product was found, and the other five were off by 0.8 eV on average (about 80%). RPBE has no dispersion term, so can put a state that dispersion binds, as it does a large adsorbed molecule, far too high. The methods' agreement is therefore also counted without it. A value “on a cluster” is a hybrid's on the slab, corrected to the named method on a cluster that is cut from it, and so isn't independent of that hybrid's."], "members": [{"member": "HF", "note": "Its own record lists a doubt.", "r²SCAN+rVV10": -1.02, "CCSD(T) on a cluster": -0.91, "HSE06-D3(BJ)": -0.85, "rev-vdW-DF2": -0.98, "RPBE": -0.85, "ωB97M-V": -0.94}, {"member": "H₂O", "note": "Its own record lists a doubt.", "r²SCAN+rVV10": -0.6, "CCSD(T) on a cluster": -0.52, "HSE06-D3(BJ)": -0.46, "rev-vdW-DF2": -0.58, "RPBE": -0.39, "ωB97M-V": -0.53}], "agreement": {"margin": 0.03, "all methods but CCSD(T) on a cluster and RPBE": {"on_each_member's_sign": {"agree": 2, "disagree": 0}, "on_each_pair's_order": {"agree": 1, "disagree": 0}}, "all methods": {"on_each_member's_sign": {"agree": 2, "disagree": 0}, "on_each_pair's_order": {"agree": 1, "disagree": 0}}, "HSE06-D3(BJ) against r²SCAN+rVV10": {"on_each_member's_sign": {"agree": 2, "disagree": 0}, "on_each_pair's_order": {"agree": 1, "disagree": 0}, "mean_difference": 0.155, "mean_absolute_difference_as_percent_of_the_mean_size": 19.1, "mean_absolute_difference_in_changes_between_members_as_percent_of_their_mean_size": 7.1}, "rev-vdW-DF2 against r²SCAN+rVV10": {"on_each_member's_sign": {"agree": 2, "disagree": 0}, "on_each_pair's_order": {"agree": 1, "disagree": 0}, "mean_difference": 0.03, "mean_absolute_difference_as_percent_of_the_mean_size": 3.7, "mean_absolute_difference_in_changes_between_members_as_percent_of_their_mean_size": 4.8}, "ωB97M-V against r²SCAN+rVV10": {"on_each_member's_sign": {"agree": 2, "disagree": 0}, "on_each_pair's_order": {"agree": 1, "disagree": 0}, "mean_difference": 0.075, "mean_absolute_difference_as_percent_of_the_mean_size": 9.3, "mean_absolute_difference_in_changes_between_members_as_percent_of_their_mean_size": 2.4}, "CCSD(T) on a cluster against r²SCAN+rVV10": {"on_each_member's_sign": {"agree": 2, "disagree": 0}, "on_each_pair's_order": {"agree": 1, "disagree": 0}, "mean_difference": 0.095, "mean_absolute_difference_as_percent_of_the_mean_size": 11.7, "mean_absolute_difference_in_changes_between_members_as_percent_of_their_mean_size": 7.1}, "RPBE against r²SCAN+rVV10": {"on_each_member's_sign": {"agree": 2, "disagree": 0}, "on_each_pair's_order": {"agree": 1, "disagree": 0}, "mean_difference": 0.19, "mean_absolute_difference_as_percent_of_the_mean_size": 23.5, "mean_absolute_difference_in_changes_between_members_as_percent_of_their_mean_size": 9.5}}}]}